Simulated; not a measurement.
{"formula": "C5H8O7P2S2", "space_group": "C2/c", "property": "orbital make-up of the electronic states", "method": {"name": "r²SCAN+rVV10, with Löwdin's projections of the states", "program": "our DFT code", "known_error": "In our tests on 61 crystals, our DFT code and VASP agreed within 0.05 eV on a centre and 1 point on a share nine times in ten, but another choice of orbitals often changes a share by 10 to 60% of itself, and typically moves a centre by 0.1 eV, or by 0.3 for an early metal's d and 0.7 for a metal's p."}, "notes": ["Our DFT code projects the states on free atoms' orbitals, made orthogonal by Löwdin's method, and our own script averages over energy, so counts and shares are approximate.", "A shell's centre is the mean energy of the middle 80% of its filled states, over all its element's atoms, and its marks are the means around their 10% and 90% points. Its count includes its share of the bonds, so a formally empty shell has one too.", "Energies are from the valence-band top, and states are counted down to −12 eV. A shell may have gaps between its marks, so its centre is a mean and needn't be a level. Weight in a distant band can pull a mark far out, and the centre too.", "The shares of the highest filled and the lowest empty state are means over any states that are degenerate with them. Those within 0.3 eV can differ, since a flatter band nearby can outweigh that state.", "The rest of the states lies in shells that aren't named, such as most elements' outer s, or in no orbital, as between the atoms.", "The remaining notes are on the crystal's structure and ground state.", "In a crystal of molecules, the gap in r²SCAN+rVV10 was typically 35 to 45% narrower than by G₀W₀ in our tests."], "caution": "Some of these results are doubtful; see the notes after them.", "values": {"filled_shells": {"C 2p": {"electrons_per_atom": 2.7, "centre_eV": -5.63, "lower_mark_eV": -9.0, "upper_mark_eV": -2.1}, "H 1s": {"electrons_per_atom": 0.5, "centre_eV": -7.18, "lower_mark_eV": -10.7, "upper_mark_eV": -3.9}, "P 3p": {"electrons_per_atom": 1.3, "centre_eV": -7.05, "lower_mark_eV": -9.9, "upper_mark_eV": -4.2}, "O 2p": {"electrons_per_atom": 4.9, "centre_eV": -4.79, "lower_mark_eV": -9.3, "upper_mark_eV": -2.4}, "S 3p": {"electrons_per_atom": 3.8, "centre_eV": -3.68, "lower_mark_eV": -8.3, "upper_mark_eV": -1.1}}, "shares_within_0.3_eV_of_the_valence_band_top_percent": {"C 2p": 48, "S 3p": 28, "O 2p": 18, "H 1s": 2, "P 3p": 1, "the rest": 3}, "shares_within_0.3_eV_of_the_conduction_band_bottom_percent": {"C 2p": 45, "S 3p": 20, "O 2p": 19, "H 1s": 2, "P 3p": 1, "the rest": 13}, "shares_of_the_highest_filled_state_percent": {"C 2p": 48, "S 3p": 26, "O 2p": 19, "H 1s": 2, "P 3p": 2, "the rest": 3}, "shares_of_the_lowest_empty_state_percent": {"C 2p": 44, "O 2p": 21, "S 3p": 21, "H 1s": 1, "P 3p": 1, "the rest": 12}}, "structure": {"cell": {"a": 14.963, "b": 8.085, "c": 8.348, "beta": 99.57}, "sites": [["C", "4e", 0, 0.1814, 0.25], ["C", "8f", 0.0376, 0.1337, 0.8073], ["C", "8f", 0.0826, 0.2853, 0.8856], ["H", "8f", 0.034, 0.3866, 0.8827], ["H", "8f", 0.1104, 0.2625, 1.0132], ["H", "8f", 0.1716, 0.4227, 0.5285], ["H", "8f", 0.2399, 0.3513, 0.274], ["P", "8f", 0.1756, 0.3612, 0.7958], ["O", "4e", 0, 0.3313, 0.25], ["O", "8f", 0.1351, 0.3832, 0.6136], ["O", "8f", 0.2118, 0.482, 0.3822], ["O", "8f", 0.2473, 0.2695, 0.184], ["S", "8f", 0.083, 0.0578, 0.3712]], "relaxed_in": "r²SCAN+rVV10", "starting_structure": "a measured one from the Crystallography Open Database"}, "ground_state": {"method": "r²SCAN+rVV10", "program": "our DFT code", "energy_above_hull_meV_per_atom": 113, "magnetic_order": "none"}, "notes_on_the_results": {"notes": ["What a shell has below the lowest energy that is counted, as in the 2s bands of N, O and F, is left out, so its count can be short. That limit may run through a band here, so the marks and centres of H 1s may depend on it."]}, "run_times": {"this_property": ["Our DFT code, r²SCAN+rVV10 single point with density of states (48 atoms, 48 k-points, 448-point k-mesh for the density of states): 68 s on 16 vCPUs (AMD EPYC)."]}}